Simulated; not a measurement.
{"formula": "Ca3Zn4Ga4", "space_group": "Immm", "property": "Bader charges", "method": {"name": "r²SCAN, with Bader's analysis of the density", "program": "our DFT code", "known_error": "In our tests on over 100 crystals, our DFT code's and VASP's mean charges of an element differed by 0.01 e in the median, and by about 0.3 e at most, in perchlorates, where our DFT code's match a calculation with all the electrons."}, "notes": ["Sites are numbered by element in the order of the structure's list, and are given only where an element's atoms differ by 0.05 e or more.", "A Bader charge is not an oxidation state: in a salt it's usually smaller, and in an alloy it also counts how the atoms share the space.", "Our own script averages the atoms' charges, and gives any maximum of the density on a bond between two like atoms of a non-metal or metalloid to those atoms.", "Electrons between the atoms, as in an electride, count as an atom's unless the density has a maximum there."], "values": {"mean_charges_e": {"Ca": 1.39, "Zn": -0.34, "Ga": -0.7}, "charges_of_unlike_sites_e": {"Zn1": -0.16, "Zn2": -0.52, "Ga1": -0.76, "Ga2": -0.64}, "mean_basin_volumes_Å3": {"Ca": 14.5, "Zn": 20.6, "Ga": 24.7}}, "structure": {"cell": {"a": 3.997, "b": 4.299, "c": 26.181}, "sites": [["Ca", "2a", 0, 0, 0], ["Ca", "4j", 0.5, 0, 0.3513], ["Zn", "4i", 0, 0, 0.2526], ["Zn", "4j", 0.5, 0, 0.0962], ["Ga", "4i", 0, 0, 0.451], ["Ga", "4j", 0.5, 0, 0.1915]], "relaxed_in": "r²SCAN", "starting_structure": "a calculated one from the Alexandria database"}, "ground_state": {"method": "r²SCAN", "program": "our DFT code", "energy_above_hull_meV_per_atom": 29, "magnetic_order": "none"}, "run_times": {"this_property": ["Our DFT code, r²SCAN single point with Bader charges (11 atoms, 392 k-points): 49 s on 4 vCPUs (AMD EPYC)."]}}